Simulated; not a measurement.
{"formula": "(NO2)AsF6", "space_group": "C2/m", "property": "a calculation that gave no result", "of": {"calculation": "the phonons' Boltzmann equation", "settings": {"functional": "r2SCAN", "temperature": 300, "grain": 100}}, "method": {"name": "the phonons' Boltzmann equation, for the crystal as relaxed in r²SCAN+rVV10", "program": "dft"}, "notes": ["The remaining notes are on the crystal's structure and ground state.", "In a crystal of molecules, the gap in r²SCAN+rVV10 was typically 35 to 45% narrower than by G₀W₀ in our tests."], "caution": "The crystal's structure or ground state is in some doubt; see the notes after the results.", "structure": {"cell": {"a": 6.436, "b": 7.062, "c": 5.337, "beta": 98.92}, "sites": [["As", "2a", 0, 0, 0], ["N", "2d", 0, 0.5, 0.5], ["O", "4i", 0.3421, 0, 0.5614], ["F", "4i", 0.2733, 0, 0.0439], ["F", "8j", -0.005, 0.1729, 0.7668]], "relaxed_in": "r²SCAN+rVV10", "starting_structure": "a calculated one from the Materials Project"}, "ground_state": {"method": "r²SCAN+rVV10", "program": "dft", "energy_above_hull_meV_per_atom": 0, "magnetic_order": "none"}, "notes_on_the_results": {"notes": ["The conductivity isn't settled, since the fitted force constants miss the harmonic forces by 6.2%, where the limit is 5%. That is a failure of the fit, which can come of displacing a loosely held atom too far, and isn't a finding about the crystal.", "The remaining notes are on the crystal's structure and ground state.", "The crystal's relaxation moved far from the starting structure."]}, "run_times": {"this_calculation": ["Drawing of randomly displaced supercells: 2 s on 4 vCPUs (AMD EPYC).", "r²SCAN+rVV10 single point, 78 runs: from 5 s (50 atoms, 6 k-points) to 17 s (50 atoms, 9 k-points) on 16 vCPUs, summing to 11 min.", "r²SCAN+rVV10 single point, 68 runs: from 8 s (30 atoms, 12 k-points) to 19 s (40 atoms, 2×2×2 k-mesh) on 4 vCPUs (Intel Xeon), summing to 15 min.", "r²SCAN DFPT permittivity and Born charges with their ground state (10 atoms, 75 k-points, further k-points of its own for the field's response): 12 s on 4 vCPUs (AMD EPYC 9R45).", "phono3py, harmonic phonons, after a fit of force constants to given forces (10 atoms, 882 q-points): 42 s on 16 vCPUs (Intel Xeon).", "Together these used 4.2 vCPU-hours."]}}